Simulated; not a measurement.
{"formula": "Cu2HgSiSe2S2", "space_group": "C2", "property": "large polarons", "method": {"name": "r²SCAN, by Fröhlich's model and Feynman's solution of it, from the band masses, the Born charges and the vibrations at Γ", "program": "dft", "known_error": "In our tests on six simple semiconductors and halides, the electrons' coupling lay within 20% of the value that follows from measurements in five (listed by Devreese, arXiv:cond-mat/0004497) and was half of it in CuCl (whose measured phonon we took from memory), and holes, edges of d or f bands and compounds of Pb, Bi or Po weren't tested."}, "notes": ["Spin–orbit coupling is left out. Where an edge is made of the levels of Hg or Se, other than s levels, it can change that carrier's mass severalfold, and the other values change with the mass.", "Masses are in electron masses, at the polar phonons' energy from each band edge, and α is the Fröhlich coupling. The model leaves out short-range forces, which can trap a carrier whatever its α.", "The remaining notes are on the crystal's structure and ground state.", "r²SCAN puts Cu's and Ag's filled d levels too high, so such a compound's gap is typically 0.6 to 1.1 eV too narrow, and can close."], "caution": "Some of these results are doubtful; see the notes after them.", "values": {"electron_frohlich_coupling": null, "electron_polaron_binding_meV": null, "electron_polaron_mass_m_e": null, "hole_frohlich_coupling": null, "hole_polaron_binding_meV": null, "hole_polaron_mass_m_e": null, "mean_longitudinal_polar_phonon_meV": null}, "structure": {"cell": {"a": 11.9, "b": 5.605, "c": 5.613, "beta": 117.3}, "sites": [["Cu", "4c", 0.2502, 0, 0.2799], ["Hg", "2a", 0, 0.506, 0], ["Si", "2b", 0, 0.0208, 0.5], ["Se", "4c", 0.1362, 0.79, 0.8533], ["S", "4c", 0.1277, 0.2273, 0.4072]], "relaxed_in": "r²SCAN", "starting_structure": "a calculated one from the Open Quantum Materials Database"}, "ground_state": {"method": "r²SCAN", "program": "dft", "energy_above_hull_meV_per_atom": 21, "magnetic_order": "none"}, "notes_on_the_results": {"notes": ["A polar vibration is so soft that the coupling depends on small errors in the forces. The lowest polar one lies at 39 cm⁻¹, and its kinetic energy is 50% Hg, 28% Cu and 17% Se. Adding (2.5 meV)² to the square of each vibration's energy changes the coupling by more than our limit of 8%.", "ε∞ is 9.63 and ε₀ is 14.6, and 1/ε∞ − 1/ε₀, as a mean over directions, is 0.0347. The longitudinal polar modes that screen most lie between 5 and 56 meV. One mean stands for them only roughly. Of all this, only ε∞ counts as a value.", "Electrons, at Γ: the conductivity mass is 0.12, and α uses ⟨√m⟩² = 0.12. Summed over the polar modes, α is 0.35, and with a mean phonon of 19 meV the length √(ħ/2mω) is 41.5 Å. The polaron is bound by 6.6 meV, and its mass is 0.12. None of these numbers for the electrons counts as a value, since they rest on that soft vibration.", "Holes, at Γ: the conductivity mass is 0.36, and α uses ⟨√m⟩² = 0.54. Summed over the polar modes, α is 0.75, and with a mean phonon of 19 meV the length √(ħ/2mω) is 19.2 Å. The polaron is bound by 14.5 meV, and its mass is 0.44. With the band's anisotropy, the coupling is taken to add to the polaron's mass as α = 1.22 would in a round band. By direction and band, the masses run from about 0.10 to 3.5 or more, so one mass stands for them only roughly. None of these numbers for the holes counts as a value, since they rest on that soft vibration.", "With so narrow a calculated gap, ε∞ and a light band's mass can be far off, and the polarons' values with them."]}, "run_times": {"this_property": ["r²SCAN DFPT Γ-point phonons, permittivity and Born charges with their ground state (8 atoms, 240 k-points, further k-points of its own for the field's response): 2.7 min on 16 vCPUs (AMD EPYC).", "r²SCAN single point with band energies, 2 runs (8 atoms, 128 k-points): 21 s (bands at 15 k-points) and 37 s (bands at 105 k-points) on 4 vCPUs (AMD EPYC).", "Together these used 47 vCPU-minutes."]}}